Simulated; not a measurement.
{"formula": "Tl2MnSnF6", "space_group": "R-3", "property": "electric field gradients and quadrupole couplings", "method": {"name": "r²SCAN+U (U = 1.7 eV on Mn)", "program": "dft", "known_error": "In our tests on 74 crystals, none a known magnet or with a U, 83 quadrupole couplings lay typically 10% from the measured ones, but small ones can be far off, and in four salts with nearly degenerate d orbitals Fe's Mössbauer splittings were mostly 1.6 to 3 times too large."}, "notes": ["The gradients are for atoms at rest. Vzz is the tensor's principal value of largest size. A coupling is the size of eQVzz/h, for the isotope's tabulated quadrupole moment Q (Stone, IAEA, INDC(NDS)-0833, 2021).", "Spin–orbit coupling is left out, which can move the gradients at and beside Tl and Sn. In our tests it moved some heavy elements' by next to nothing, and Bi's in Bi₂Se₃ by over half.", "We haven't compared a gradient at Tl with measurement, so the known error doesn't cover it.", "The gradients are those of the magnetic state, whose order, uneven filling of the orbitals or slight distortion can give a site a gradient or an asymmetry that the structure's symmetry forbids. Where it makes a site's atoms differ, the largest is given. An NQR line leaves out the hyperfine field of that order, which would split it.", "The remaining notes are on the crystal's structure and ground state.", "In our tests on five chlorides and bromides, the gap in r²SCAN with a U was up to 1.5 eV too narrow. We have tested no fluoride, whose gap may be several eV too narrow.", "With spin–orbit coupling a gap in r²SCAN+U is usually too narrow, so it needn't be nearer the real one than the gap without.", "r²SCAN+U can choose the wrong magnetic order, or give one to a crystal that really has none."], "structure": {"cell": {"a": 6.375, "c": 14.838}, "sites": [["Tl", "6c", 0, 0, 0.2428], ["Mn", "3a", 0, 0, 0], ["Sn", "3b", 0, 0, 0.5], ["F", "18f", 0.0313, 0.4606, 0.7515]], "relaxed_in": "r²SCAN+U (U = 1.7 eV on Mn)", "starting_structure": "a calculated one from the Alexandria database"}, "values": {"sites": {"Tl": {"Vzz_1e21_V_per_m2": 0.45, "asymmetry": 0.02}, "Mn": {"Vzz_1e21_V_per_m2": -0.52, "asymmetry": 0.0, "Vzz_axis": "along c", "isotope": "55Mn", "quadrupole_coupling_size_MHz": 4.19, "highest_NQR_line_MHz": 1.26}, "Sn": {"Vzz_1e21_V_per_m2": 3.15, "asymmetry": 0.02}, "F": {"Vzz_1e21_V_per_m2": 4.65, "asymmetry": 0.07}}}, "ground_state": {"method": "r²SCAN+U", "program": "dft", "energy_above_hull_meV_per_atom": 80, "magnetic_order": "antiferromagnetic"}, "notes_on_the_results": {"notes": ["By Löwdin's projections, Mn's d orbitals hold 5.19 electrons, and dxy + dx²−y² − (dxz + dyz)/2 − dz² is 0.00, with z along the axis of Vzz. These counts move charge from anions to cations, so they compare only between sites with like neighbours, and to about 0.03 electron. A positive imbalance makes Vzz more positive, but uneven p orbitals, which aren't counted, often outweigh it."]}, "run_times": {"this_property": ["r²SCAN+U single point with electric field gradients (20 atoms, 108 k-points, spin-polarised): 20 s on 16 vCPUs (AMD EPYC).", "r²SCAN+U single point (20 atoms, 108 k-points, spin-polarised): 77 s on 16 vCPUs (Intel Xeon).", "Together these used 26 vCPU-minutes."]}}